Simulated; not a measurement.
{"property": "adsorption energy beyond DFT", "adsorbate": "AlMe2Cl", "adsorbate_name": "chlorodimethylaluminium", "adsorbate_formula": "C2H6AlCl", "surface": "bare wurtzite ZnO(10-10)", "series": ["Adsorption of the methylaluminium chlorides on bare wurtzite ZnO(10-10), changing the number of Cl", "Adsorption of compounds of Al on bare wurtzite ZnO(10-10), changing the ligands", "Adsorption of AlMe2Cl on the bare nonpolar faces of hexagonal semiconductors, changing the compound", "Adsorption of AlMe2Cl on bare oxides, changing the oxide", "Adsorption of AlMe2Cl on wurtzite ZnO(10-10), changing how the surface is ended"], "definition": "The energy of the slab with one adsorbate, less those of the relaxed clean slab and the free adsorbate, so that a negative one means binding. It has no zero-point, thermal or spin–orbit term.", "slab": "The slab was cut from the bulk crystal, with 4 bilayers, of which the lowest 2 are held. Its back is bare and relaxed. Its cell has 64 Zn and 64 O, and one adsorbate on one side, which is 0.75 per nm².", "structures": "A value beyond DFT is from single points on r²SCAN+rVV10's lattice and structures, and not at its own minimum. The structure with the adsorbate is the lowest found in which it stays whole, from poses that learned potentials proposed. Its Al is bonded to 1 O of the surface; its Cl is bonded to 1 Zn of the surface.", "methods": {"RPA": "Exact exchange and the RPA's correlation on PBEsol's orbitals, with PAW, cutoffs of 570 eV for the orbitals and 200 eV for the response, and the DFT code's own corrections for that cutoff and for the mesh. It takes the whole slab, without spin, in a cell 24 Å high, with the Γ point, and the free adsorbate in a box. rSE adds renormalised single excitations.", "the functionals": "Plane-wave PAW DFT, with a dipole correction and Gaussian smearing of 0.01 eV, extrapolated to none. r²SCAN+rVV10 relaxed the slabs at a cutoff of 570 eV with the Γ point. rev-vdW-DF2, RPBE-D3, HSE06-D3 and ωB97M-V are self-consistent single points on those structures, at 510 eV (570 for ωB97M-V). D3 is the dftd3 library's, with zero damping for RPBE and Becke–Johnson damping for HSE06. The free adsorbate is in a box, at Γ, relaxed from a conformer that the learned potential OrbMol chose. The DFT code's cutoffs are the middle of a smooth edge, and its single points have its search for lower electronic states. The slab's runs have no spin, and that with the adsorbate was tested for a magnetic state."}, "known_errors": {"beyond DFT": "This sort of face and adsorbate is unchecked against measurements. Against 25 measured energies of small molecules on bare MgO, TiO₂ and ZnO, RPA+rSE erred by 0.15 eV (24%) on average, nearly all by binding too strongly, which met our marks; RPA erred by 0.09 eV (15%) on average, which met our marks; r²SCAN+rVV10 erred by 0.12 eV (20%) in the same cases. In 76 adsorptions on covalent faces, mostly weak ones (with a median of 0.4 eV), correcting a cluster to CCSD(T) moved RPA+rSE by 0.03 eV (6%) on average, and the RPA alone lay 0.09 eV (17%) from the result. In tests of convergence alone, a finer mesh or a higher response cutoff moved the RPA by 0.01 eV (1%) on average.", "the functionals": "Against 25 measured energies of small molecules on bare MgO, TiO₂ and ZnO, r²SCAN+rVV10 passed our check. It missed them by 0.12 eV on average (20% of their mean), always binding too strongly, and changes between like cases by 0.08 eV (23%). The other methods' errors in the energies were 9% in rev-vdW-DF2, 17% in RPBE-D3, 24% in HSE06-D3 and 19% in ωB97M-V. None of those adsorbates had Al or Cl, so this case counts as unchecked. In 76 adsorptions of molecules on silicon and, less often, its oxide and nitride, mostly weak ones, the mean differences from our values corrected to CCSD(T) were 8% (0.05 eV) for r²SCAN+rVV10, 10% for rev-vdW-DF2, 12% for ωB97M-V, 15% for RPBE-D3 and 17% for HSE06-D3. In 70 random cases, two searches that were at least as thorough as this one differed by over 0.05 eV in five (by up to 1.2 eV, or about 50%), and in a sixth only one of them found a minimum with the molecule whole. So a lower structure is missed in a few per cent or more. In 25 cases, 1.3 to 2 times the area moved the energy by 0.02 eV on average (1%), and 0.19 at most. In 27 cases on nine crystalline faces, a slab half as thick again moved it by 0.01 eV on average (1%) and 0.08 at most, but on rutile TiO₂(110) the thickness moved it by up to 0.3 eV (12%)."}, "notes": ["The energies count from a single molecule, but its vapour can be largely dimers or larger clusters, from which it would bind less strongly.", "In r²SCAN+rVV10 the search also met a lower product of a reaction, so the whole adsorbate is at best metastable."], "adsorption_energy_eV": {"RPA+rSE": -2.69, "RPA": -2.58, "r²SCAN+rVV10": -2.87, "rev-vdW-DF2": -2.48, "RPBE-D3": -2.67, "HSE06-D3": -2.99, "ωB97M-V": -2.92}, "agreement": "All the methods agree on the sign.", "parts_of_RPA+rSE_eV": {"without_correlation": -1.97, "RPA_correlation": -0.61, "single_excitations": -0.11}, "structure": {"about": "In Å, from the slab's nearest atom, with z along the outward normal.", "cell_ang": [[12.903, 0.0, 0.0], [0.0, 10.392, 0.0], [0.0, 0.0, 30.0]], "adsorbate": ["Al 0.01 0.46 1.75", "C -1.64 1.40 2.29", "H -2.56 0.96 1.89", "H -1.59 2.45 1.98", "H -1.73 1.43 3.38", "C 1.64 1.43 2.27", "H 1.75 1.45 3.36", "H 1.57 2.49 1.97", "H 2.56 1.01 1.85", "Cl 0.02 -1.78 2.35"], "nearest_atoms_of_the_slab": ["O 0.00 0.00 0.00", "O 3.22 -0.15 -0.05", "Zn 0.00 -2.02 0.03", "O -3.22 -0.15 -0.05", "Zn 0.00 3.28 -0.31", "Zn 3.21 3.27 -0.28", "Zn -3.21 3.28 -0.28", "Zn 1.67 0.51 -0.92", "O 1.61 2.47 -0.98", "O -1.61 2.47 -0.97", "Zn -1.67 0.51 -0.91", "Zn 4.84 0.49 -0.82", "Zn -4.84 0.49 -0.82", "O 0.00 5.09 0.01", "O 3.22 5.10 0.00", "O -3.22 5.10 0.00", "O 1.55 -2.69 -0.92", "O -1.55 -2.69 -0.91", "Zn -3.22 -1.97 -0.34", "Zn 3.22 -1.97 -0.34", "O 4.82 2.46 -0.94"]}, "run_times": ["the RPA on PBEsol's orbitals, in the DFT code, 2 runs (128 to 138 atoms): 71 to 75 s each on one H200.", "the RPA on PBEsol's orbitals, for the free adsorbate, in the DFT code (10 atoms): 28 s on one H100."]}